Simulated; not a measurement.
{"formula": "LiClO2", "space_group": "P4_2/ncm", "property": "electric field gradients and quadrupole couplings", "method": {"name": "r²SCAN+rVV10", "program": "dft", "known_error": "In our tests on 74 crystals, 83 quadrupole couplings of various elements lay typically 10% from the measured ones, and within 25% four times in five, though small ones can be far off."}, "notes": ["The gradients are for atoms at rest. Vzz is the tensor's principal value of largest size. A coupling is the size of eQVzz/h, for the isotope's tabulated quadrupole moment Q (Stone, IAEA, INDC(NDS)-0833, 2021).", "The remaining notes are on the crystal's structure and ground state.", "The gap in r²SCAN+rVV10 is typically 20 to 30% too narrow, by our tests."], "values": {"sites": {"Li": {"Vzz_1e21_V_per_m2": 0.08, "asymmetry": 0.0, "isotope": "7Li", "quadrupole_coupling_size_MHz": 0.077, "highest_NQR_line_MHz": 0.038}, "Cl": {"Vzz_1e21_V_per_m2": -53.5, "asymmetry": 0.49, "Vzz_axis": "at right angles to c", "isotope": "35Cl", "quadrupole_coupling_size_MHz": 106, "highest_NQR_line_MHz": 54.9}, "O": {"Vzz_1e21_V_per_m2": 24.2, "asymmetry": 0.33, "isotope": "17O", "quadrupole_coupling_size_MHz": 15.0, "highest_NQR_line_MHz": 4.4}}}, "structure": {"origin_choice": 2, "cell": {"a": 4.737, "c": 9.741}, "sites": [["Li", "4b", 0.75, 0.25, 0.75], ["Cl", "4e", 0.25, 0.25, 0.0624], ["O", "8i", 0.0575, 0.0575, 0.1564]], "relaxed_in": "r²SCAN+rVV10", "starting_structure": "a measured one from the Crystallography Open Database"}, "ground_state": {"method": "r²SCAN+rVV10", "program": "dft", "energy_above_hull_meV_per_atom": 251, "magnetic_order": "none"}, "notes_on_the_results": {"notes": ["By Löwdin's projections, Cl's p orbital along the axis of Vzz holds 1.99 electrons, and the two across it 1.09 each on average. These counts move charge from anions to cations, so they compare only between sites with like neighbours, and to about 0.03 electron. In our tests such counts followed large changes of a gradient, but not always those of about 10%."]}, "run_times": {"this_property": ["r²SCAN+rVV10 single point with electric field gradients (16 atoms, 192 k-points): 8 s on 4 vCPUs (AMD EPYC).", "r²SCAN+rVV10 single point (16 atoms, 192 k-points): 11 s on 4 vCPUs (AMD EPYC).", "Together these used 76 vCPU-seconds."]}}